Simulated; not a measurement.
{"formula": "Cs2BaNb2O7", "space_group": "C2/m", "property": "electric field gradients and quadrupole couplings", "method": {"name": "r²SCAN", "program": "dft", "known_error": "In our tests on 74 crystals, 83 quadrupole couplings of various elements lay typically 10% from the measured ones, and within 25% four times in five, though small ones can be far off."}, "notes": ["The gradients are for atoms at rest. Vzz is the tensor's principal value of largest size. A coupling is the size of eQVzz/h, for the isotope's tabulated quadrupole moment Q (Stone, IAEA, INDC(NDS)-0833, 2021). A site's number counts its element's sites in the structure's order.", "The remaining notes are on the crystal's structure and ground state.", "The gap in r²SCAN is typically 20 to 30% too narrow, by our tests."], "caution": "Some of these results are doubtful; see the notes after them.", "structure": {"cell": {"a": 5.794, "b": 5.781, "c": 12.295, "beta": 103.34}, "sites": [["Cs", "4i", 0.1928, 0, 0.3811], ["Ba", "2a", 0, 0, 0], ["Nb", "4i", 0.3927, 0, 0.8217], ["O", "2b", 0, 0.5, 0], ["O", "4i", 0.3402, 0, 0.6687], ["O", "8j", 0.1741, 0.2482, 0.834]], "relaxed_in": "r²SCAN", "starting_structure": "a calculated one from the Alexandria database"}, "values": {"sites": {"Cs": {"Vzz_1e21_V_per_m2": 6.59, "asymmetry": 0.02, "isotope": "133Cs", "quadrupole_coupling_size_MHz": 0.547, "highest_NQR_line_MHz": 0.117}, "Ba": {"Vzz_1e21_V_per_m2": 1.77, "asymmetry": 0.12, "isotope": "137Ba", "quadrupole_coupling_size_MHz": 10.1, "highest_NQR_line_MHz": 5.07}, "Nb": {"Vzz_1e21_V_per_m2": -11.0, "asymmetry": 0.14, "Vzz_axis": "towards a neighbouring O", "isotope": "93Nb", "quadrupole_coupling_size_MHz": 85.4, "highest_NQR_line_MHz": 14.2}, "O1": {"Vzz_1e21_V_per_m2": 1.91, "asymmetry": 0.22, "isotope": "17O", "quadrupole_coupling_size_MHz": 1.18, "highest_NQR_line_MHz": 0.351}, "O2": {"Vzz_1e21_V_per_m2": -2.2, "asymmetry": 0.2, "isotope": "17O", "quadrupole_coupling_size_MHz": 1.36, "highest_NQR_line_MHz": 0.405}, "O3": {"Vzz_1e21_V_per_m2": -2.69, "asymmetry": 0.9, "isotope": "17O", "quadrupole_coupling_size_MHz": 1.67, "highest_NQR_line_MHz": 0.448}}}, "ground_state": {"method": "r²SCAN", "program": "dft", "energy_above_hull_meV_per_atom": 0, "magnetic_order": "none"}, "notes_on_the_results": {"notes": ["By Löwdin's projections, Nb's d orbitals hold 3.06 electrons, and dxy + dx²−y² − (dxz + dyz)/2 − dz² is −0.14, with z along the axis of Vzz. These counts move charge from anions to cations, so they compare only between sites with like neighbours, and to about 0.03 electron. A positive imbalance makes Vzz more positive, but uneven p orbitals, which aren't counted, often outweigh it.", "Where the asymmetry is near 1, Vzz's sign and axis say little."]}, "run_times": {"this_property": ["r²SCAN single point with electric field gradients (12 atoms, 192 k-points): 25 s on 4 vCPUs (Intel Xeon).", "r²SCAN single point (12 atoms, 192 k-points): 36 s on 4 vCPUs (Intel Xeon).", "Together these used 4.1 vCPU-minutes."]}}